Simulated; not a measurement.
{"material": "NiAl on Ge(110)", "family": "metallic compounds on silicon and germanium", "design": {"semiconductor": "Ge", "face": "(110)", "contact": "NiAl"}, "name": "NiAl on Ge(110)", "semiconductor": "Ge", "semiconductor_face": "(110)", "contact": "NiAl", "contact_structure": "CsCl type", "contact_space_group": "Pm-3m", "spin": "none, so any magnetic order is left out", "terminating_element": null, "segregated_element": null, "method": "Periodic cells of alternating semiconductor and contact, each with two interfaces and its own orientation of the contact, which takes the strain. The learned potential PET-MAD chose each cell's endings and arrangement. Our DFT code then relaxed all but the semiconductor's middle in r²SCAN (PAW, 480 eV). A barrier joins r²SCAN's Fermi level to the bulk's HSE06 band edges through the electrostatic potential in that middle, with spin–orbit coupling in the valence edge. It and the interface energy are means of the cell's two interfaces. The interface energy is against the bulk semiconductor and the strained contact, whose strain energy is the learned potential's, at the chemical potentials given, which are in the middle of any range that is left free, and against the pure element for any added atoms. That with no reservoir has each cell at the potentials that favour it least, of those that the two crystals allow. A relaxation has settled once its forces are under 0.12 eV/Å and the next step promises under 0.03 eV, or once they are under 0.35 eV/Å and two steps have gained under 0.03 eV.", "check_against_measurements": {"summary": "This method failed its comparison with measurements on such contacts. Against published barriers of 12 compound contacts on Si and Ge, half of them sputtered nitrides and most with one reading, it was 0.30 eV off (root mean square). The difference between two contacts was 0.36 eV off, which is worse than the 0.26 eV of predicting none, and had the right sign in only 7 of 18 pairs that differ by 0.2 eV or more. Three of the nitrides, including the worst miss, had an amorphous layer at the interface, which the calculation lacks, but it fails without them too. SiGe and interface energies are unchecked. So these values are this method's, and aren't known to be a real contact's.", "properties": {}}, "known_limit": "In the comparison with measurements, six of the seven contacts on Ge whose electron barriers were calculated under 0.35 eV measure 0.49 to 0.60 eV. So a low calculated electron barrier on Ge, or a high one for holes, is probably not a real contact's.", "notes": ["every interface is clean and at 0 K; the search lets the outer 3 to 4 Å of each crystal mix, which for a reactive metal can take up most or all of the contact, as that may be only 11 Å thick", "the search is short and can miss the lowest arrangement, and the barriers have no image lowering or band bending", "the k-mesh is shifted to leave out the zone's centre, so states at a band's very edge aren't sampled; a negative barrier means that the Fermi level lies in the band, and its size is rough", "VASP supplied the band edges' small steps from the k-mesh to the true extrema, and the spin–orbit shift"], "electron_barrier_eV": 0.44, "hole_barrier_eV": 0.22, "hse06_band_gap_eV": 0.65, "interface_energy_J_per_m2": 1.22, "interface_energy_with_no_reservoir_J_per_m2": 1.66, "values_are": "means over the cells", "cells_without_a_result": 0, "barrier_standard_error_eV": 0.07, "barrier_standard_error_is": "from the 0.14 eV by which such a contact's cells usually scatter", "chemical_potentials_against_the_elements_eV": {"Ge": 0.0, "Ni": -0.68, "Al": -0.68}, "cells": [{"contact_face": "(110)", "contact_strains_percent": [-0.9, -0.9], "area_angstrom2": 45.6, "formula": "Al28Ge52Ni26", "electron_barrier_eV": 0.37, "hole_barrier_eV": 0.29, "interface_energy_J_per_m2": 1.14, "k_mesh": [4, 4, 1], "largest_force_eV_per_angstrom": 0.04, "relaxation_settled": true, "thickest_mixed_layer_angstrom": 0.0, "contact_atoms": 54, "contact_atoms_over_3.6_angstrom_from_the_semiconductors": 40, "structure_from_the_learned_potential": {"lattice_angstrom": [[4.013, 5.676, 0.0], [-4.013, 5.676, 0.0], [-0.127, -2.848, 40.559]], "species": ["Al", "Al", "Al", "Al", "Ni", "Ni", "Ni", "Ni", "Ni", "Ni", "Al", "Al", "Ni", "Al", "Al", "Ge", "Ge", "Ge", "Ge", "Ge", "Ge", "Ge", "Ge", "Ge", "Ge", "Ge", "Ge", "Ge", "Ge", "Ge", "Ge", "Ge", "Ge", "Ge", "Ge", "Ge", "Ge", "Ge", "Ge", "Ge", "Ge", "Ge", "Ge", "Ge", "Ge", "Ge", "Ge", "Ge", "Ge", "Ge", "Ge", "Ge", "Ge", "Ge", "Ge", "Ge", "Ge", "Ge", "Ge", "Ge", "Ge", "Ge", "Ge", "Ge", "Ge", "Ge", "Ge", "Al", "Al", "Ni", "Al", "Al", "Ni", "Ni", "Ni", "Ni", "Ni", "Ni", "Al", "Al", "Al", "Al", "Ni", "Al", "Ni", "Al", "Ni", "Al", "Ni", "Al", "Ni", "Al", "Ni", "Al", "Ni", "Al", "Ni", "Al", "Ni", "Al", "Ni", "Al", "Ni", "Al", "Ni", "Al"], "cartesian_positions_angstrom": [[0.006, 4.136, -16.249], [0.006, 9.816, -16.202], [0.006, 1.333, -16.2], [0.006, 7.031, -16.138], [-1.999, 8.411, -16.221], [2.012, 8.411, -16.222], [-1.995, 5.595, -16.208], [2.004, 5.596, -16.209], [0.006, 5.453, -14.26], [0.006, 11.269, -14.25], [2.066, 4.183, -14.255], [-2.053, 4.181, -14.255], [0.007, 2.715, -14.173], [-1.928, 6.975, -14.123], [1.941, 6.976, -14.124], [0.006, 10.031, -12.235], [0.008, 4.395, -12.165], [1.986, 2.777, -12.029], [2.041, 8.454, -12.03], [0.005, 11.329, -10.109], [0.006, 5.692, -10.056], [-2.013, 7.086, -10.008], [2.024, 7.087, -10.009], [0.003, 9.947, -8.058], [0.003, 4.271, -8.043], [2.007, 2.849, -8.018], [-2.002, 2.849, -8.018], [-2.007, 7.095, -6.02], [2.007, 7.095, -6.02], [-4.013, 5.676, -6.02], [0.0, 5.676, -6.02], [0.0, 9.932, -4.013], [0.0, 4.257, -4.013], [-2.007, 8.514, -4.013], [-2.007, 2.838, -4.013], [-2.007, 7.095, -2.007], [2.007, 7.095, -2.007], [-4.013, 5.676, -2.007], [0.0, 5.676, -2.007], [0.0, 9.932, 0.0], [0.0, 4.257, 0.0], [-2.007, 8.514, 0.0], [-2.007, 2.838, 0.0], [-2.007, 7.095, 2.007], [2.007, 7.095, 2.007], [-4.013, 5.676, 2.007], [0.0, 5.676, 2.007], [0.0, 9.932, 4.013], [0.0, 4.257, 4.013], [-2.007, 8.514, 4.013], [-2.007, 2.838, 4.013], [-2.007, 7.095, 6.02], [2.007, 7.095, 6.02], [-4.013, 5.676, 6.02], [0.0, 5.676, 6.02], [2.003, 2.852, 8.014], [2.006, 8.52, 8.024], [-0.004, 4.27, 8.044], [-0.0, 9.946, 8.058], [-2.022, 7.087, 10.001], [2.014, 7.077, 10.018], [-0.008, 5.687, 10.059], [0.001, 11.327, 10.109], [-2.03, 8.453, 12.02], [2.03, 8.446, 12.04], [-0.015, 4.382, 12.165], [-0.028, 10.026, 12.23], [-2.051, 6.976, 14.116], [1.813, 6.958, 14.134], [-0.17, 2.707, 14.182], [1.945, 4.166, 14.252], [-2.178, 4.18, 14.27], [3.9, 5.588, 14.249], [-0.109, 5.443, 14.264], [-2.116, 5.598, 16.212], [1.884, 5.578, 16.215], [1.881, 2.728, 16.215], [1.881, 8.402, 16.237], [-0.119, 7.023, 16.143], [-0.123, 1.324, 16.206], [-0.118, 9.807, 16.206], [-0.122, 4.129, 16.256], [-0.122, 5.588, 18.25], [1.886, 4.156, 18.251], [-0.116, 8.405, 18.225], [1.884, 6.987, 18.257], [3.891, 5.57, 18.245], [-2.127, 4.161, 18.253], [-0.121, 2.729, 18.25], [-2.126, 6.992, 18.253], [-2.133, 5.573, 20.287], [-0.121, 4.162, 20.284], [1.88, 2.735, 20.276], [-0.121, 6.992, 20.286], [1.89, 5.572, 20.287], [-0.121, 9.822, 20.273], [1.893, 8.41, 20.279], [-0.121, 1.315, 20.287], [3.892, 5.562, 22.315], [-2.126, 4.151, 22.31], [-0.122, 2.749, 22.32], [-2.128, 6.995, 22.312], [-0.121, 5.57, 22.338], [1.883, 4.151, 22.31], [-0.121, 8.408, 22.313], [1.885, 6.995, 22.312]]}, "structure_relaxed_in_r2scan": {"lattice_angstrom": [[4.013, 5.676, 0.0], [-4.013, 5.676, 0.0], [-0.13, -2.86, 40.551]], "species": ["Al", "Al", "Al", "Al", "Ni", "Ni", "Ni", "Ni", "Ni", "Ni", "Al", "Al", "Ni", "Al", "Al", "Ge", "Ge", "Ge", "Ge", "Ge", "Ge", "Ge", "Ge", "Ge", "Ge", "Ge", "Ge", "Ge", "Ge", "Ge", "Ge", "Ge", "Ge", "Ge", "Ge", "Ge", "Ge", "Ge", "Ge", "Ge", "Ge", "Ge", "Ge", "Ge", "Ge", "Ge", "Ge", "Ge", "Ge", "Ge", "Ge", "Ge", "Ge", "Ge", "Ge", "Ge", "Ge", "Ge", "Ge", "Ge", "Ge", "Ge", "Ge", "Ge", "Ge", "Ge", "Ge", "Al", "Al", "Ni", "Al", "Al", "Ni", "Ni", "Ni", "Ni", "Ni", "Ni", "Al", "Al", "Al", "Al", "Ni", "Al", "Ni", "Al", "Ni", "Al", "Ni", "Al", "Ni", "Al", "Ni", "Al", "Ni", "Al", "Ni", "Al", "Ni", "Al", "Ni", "Al", "Ni", "Al", "Ni", "Al"], "cartesian_positions_angstrom": [[0.006, 4.157, -16.234], [0.005, 9.83, -16.207], [0.005, 1.354, -16.167], [0.005, 7.06, -16.119], [-2.007, 8.436, -16.232], [2.02, 8.438, -16.232], [-2.0, 5.608, -16.189], [2.009, 5.609, -16.187], [0.006, 5.452, -14.235], [0.006, 11.268, -14.228], [2.077, 4.187, -14.237], [-2.065, 4.188, -14.237], [0.004, 2.752, -14.149], [-1.935, 6.998, -14.134], [1.946, 6.997, -14.134], [0.006, 10.041, -12.207], [0.005, 4.352, -12.134], [2.009, 2.762, -12.0], [2.015, 8.436, -12.0], [0.003, 11.327, -10.074], [0.003, 5.67, -10.033], [-2.009, 7.065, -9.978], [2.015, 7.065, -9.978], [0.001, 9.939, -8.038], [0.001, 4.254, -8.026], [2.012, 2.843, -8.007], [-2.009, 2.843, -8.007], [-2.007, 7.095, -6.02], [2.007, 7.095, -6.02], [-4.013, 5.676, -6.02], [0.0, 5.676, -6.02], [0.0, 9.932, -4.013], [0.0, 4.257, -4.013], [-2.007, 8.514, -4.013], [-2.007, 2.838, -4.013], [-2.007, 7.095, -2.007], [2.007, 7.095, -2.007], [-4.013, 5.676, -2.007], [0.0, 5.676, -2.007], [0.0, 9.932, 0.0], [0.0, 4.257, 0.0], [-2.007, 8.514, 0.0], [-2.007, 2.838, 0.0], [-2.007, 7.095, 2.007], [2.007, 7.095, 2.007], [-4.013, 5.676, 2.007], [0.0, 5.676, 2.007], [0.0, 9.932, 4.013], [0.0, 4.257, 4.013], [-2.007, 8.514, 4.013], [-2.007, 2.838, 4.013], [-2.007, 7.095, 6.02], [2.007, 7.095, 6.02], [-4.013, 5.676, 6.02], [0.0, 5.676, 6.02], [2.012, 2.845, 8.004], [2.003, 8.513, 8.014], [-0.0, 4.251, 8.026], [0.002, 9.941, 8.042], [-2.004, 7.066, 9.971], [2.009, 7.06, 9.991], [-0.001, 5.66, 10.036], [0.006, 11.331, 10.079], [-1.976, 8.435, 11.987], [2.034, 8.426, 12.023], [0.011, 4.331, 12.134], [-0.013, 10.038, 12.209], [-2.072, 6.997, 14.122], [1.816, 6.969, 14.143], [-0.192, 2.735, 14.175], [1.944, 4.162, 14.23], [-2.194, 4.185, 14.251], [3.894, 5.581, 14.241], [-0.114, 5.438, 14.23], [-2.114, 5.61, 16.188], [1.876, 5.582, 16.193], [1.865, 2.746, 16.228], [1.882, 8.419, 16.244], [-0.124, 7.046, 16.116], [-0.129, 1.336, 16.184], [-0.124, 9.82, 16.217], [-0.129, 4.142, 16.236], [-0.125, 5.615, 18.186], [1.881, 4.176, 18.251], [-0.114, 8.416, 18.231], [1.883, 6.987, 18.248], [3.887, 5.586, 18.228], [-2.126, 4.183, 18.25], [-0.123, 2.735, 18.227], [-2.129, 6.994, 18.246], [-2.135, 5.584, 20.312], [-0.123, 4.168, 20.262], [1.882, 2.746, 20.246], [-0.123, 7.002, 20.283], [1.883, 5.582, 20.314], [-0.123, 9.833, 20.274], [1.89, 8.422, 20.244], [-0.123, 1.326, 20.295], [3.889, 5.569, 22.338], [-2.133, 4.15, 22.31], [-0.127, 2.776, 22.354], [-2.134, 7.012, 22.306], [-0.122, 5.573, 22.315], [1.884, 4.148, 22.311], [-0.125, 8.419, 22.35], [1.885, 7.013, 22.305]]}}, {"contact_face": "(110)", "contact_strains_percent": [-0.9, -0.9], "area_angstrom2": 68.3, "formula": "Al42Ge78Ni40", "electron_barrier_eV": 0.47, "hole_barrier_eV": 0.18, "interface_energy_J_per_m2": 1.23, "k_mesh": [4, 4, 1], "largest_force_eV_per_angstrom": 0.019, "relaxation_settled": true, "thickest_mixed_layer_angstrom": 0.0, "contact_atoms": 82, "contact_atoms_over_3.6_angstrom_from_the_semiconductors": 60, "structure_from_the_learned_potential": {"lattice_angstrom": [[4.013, 5.676, 0.0], [-8.027, 5.676, 0.0], [-1.344, 0.94, 40.607]], "species": ["Al", "Al", "Al", "Al", "Al", "Al", "Ni", "Ni", "Ni", "Ni", "Ni", "Ni", "Ni", "Ni", "Ni", "Ni", "Ni", "Al", "Al", "Al", "Al", "Al", "Al", "Ge", "Ge", "Ge", "Ge", "Ge", "Ge", "Ge", "Ge", "Ge", "Ge", "Ge", "Ge", "Ge", "Ge", "Ge", "Ge", "Ge", "Ge", "Ge", "Ge", "Ge", "Ge", "Ge", "Ge", "Ge", "Ge", "Ge", "Ge", "Ge", "Ge", "Ge", "Ge", "Ge", "Ge", "Ge", "Ge", "Ge", "Ge", "Ge", "Ge", "Ge", "Ge", "Ge", "Ge", "Ge", "Ge", "Ge", "Ge", "Ge", "Ge", "Ge", "Ge", "Ge", "Ge", "Ge", "Ge", "Ge", "Ge", "Ge", "Ge", "Ge", "Ge", "Ge", "Ge", "Ge", "Ge", "Ge", "Ge", "Ge", "Ge", "Ge", "Ge", "Ge", "Ge", "Ge", "Ge", "Ge", "Ge", "Al", "Al", "Al", "Al", "Al", "Al", "Ni", "Ni", "Ni", "Ni", "Ni", "Ni", "Ni", "Ni", "Ni", "Ni", "Ni", "Al", "Al", "Al", "Al", "Al", "Al", "Ni", "Al", "Ni", "Al", "Ni", "Al", "Ni", "Al", "Ni", "Al", "Ni", "Al", "Ni", "Al", "Ni", "Al", "Ni", "Al", "Ni", "Al", "Ni", "Al", "Ni", "Al", "Ni", "Al", "Ni", "Al", "Ni", "Al", "Ni", "Al", "Ni", "Al", "Ni", "Al"], "cartesian_positions_angstrom": [[-0.966, 7.83, -16.264], [2.981, 4.941, -16.267], [-2.316, 3.077, -16.239], [0.318, 4.018, -16.241], [-3.69, 6.862, -16.209], [-6.336, 5.908, -16.211], [-4.303, 4.503, -16.239], [-5.72, 8.269, -16.241], [1.007, 6.385, -16.252], [-3.005, 9.224, -16.224], [-0.323, 1.623, -16.18], [-1.674, 5.472, -16.18], [-3.798, 11.024, -14.269], [-2.213, 7.426, -14.267], [-3.634, 2.645, -14.251], [1.636, 4.452, -14.254], [-0.999, 3.545, -14.239], [-5.67, 4.19, -14.254], [-4.354, 8.584, -14.255], [1.051, 1.945, -14.167], [-3.049, 5.152, -14.166], [2.324, 6.81, -14.162], [-0.309, 5.962, -14.158], [-2.114, 2.855, -12.164], [0.114, 4.248, -12.162], [-2.107, 8.321, -12.096], [-3.907, 10.13, -12.099], [-5.881, 8.508, -12.013], [-4.146, 4.269, -12.01], [-2.012, 1.443, -10.119], [0.011, 5.656, -10.115], [-2.015, 7.031, -10.024], [0.016, 0.069, -10.026], [-5.986, 7.122, -9.989], [-4.039, 5.656, -9.987], [-2.001, 2.822, -8.06], [0.001, 4.272, -8.06], [-2.009, 8.498, -8.04], [-4.007, 9.95, -8.043], [2.011, 2.864, -8.003], [-4.012, 4.231, -8.004], [-2.007, 7.095, -6.02], [-6.02, 7.095, -6.02], [2.007, 7.095, -6.02], [-4.013, 5.676, -6.02], [-8.027, 5.676, -6.02], [0.0, 5.676, -6.02], [-4.013, 4.257, -4.013], [-4.013, 9.932, -4.013], [0.0, 4.257, -4.013], [-2.007, 8.514, -4.013], [-6.02, 8.514, -4.013], [-2.007, 2.838, -4.013], [-2.007, 7.095, -2.007], [-6.02, 7.095, -2.007], [2.007, 7.095, -2.007], [-4.013, 5.676, -2.007], [-8.027, 5.676, -2.007], [0.0, 5.676, -2.007], [-4.013, 4.257, 0.0], [-4.013, 9.932, 0.0], [0.0, 4.257, 0.0], [-2.007, 8.514, 0.0], [-6.02, 8.514, 0.0], [-2.007, 2.838, 0.0], [-2.007, 7.095, 2.007], [-6.02, 7.095, 2.007], [2.007, 7.095, 2.007], [-4.013, 5.676, 2.007], [-8.027, 5.676, 2.007], [0.0, 5.676, 2.007], [-4.013, 4.257, 4.013], [-4.013, 9.932, 4.013], [0.0, 4.257, 4.013], [-2.007, 8.514, 4.013], [-6.02, 8.514, 4.013], [-2.007, 2.838, 4.013], [-2.007, 7.095, 6.02], [-6.02, 7.095, 6.02], [2.007, 7.095, 6.02], [-4.013, 5.676, 6.02], [-8.027, 5.676, 6.02], [0.0, 5.676, 6.02], [-4.016, 9.906, 8.004], [-2.007, 2.862, 8.003], [0.002, 4.271, 8.041], [-6.026, 8.496, 8.043], [-4.017, 4.272, 8.062], [-2.005, 8.497, 8.061], [-4.045, 11.327, 9.988], [-1.982, 1.438, 9.986], [0.008, 5.738, 10.026], [-6.033, 7.026, 10.028], [-4.006, 5.651, 10.121], [-2.018, 7.116, 10.121], [-1.873, 2.821, 12.008], [-4.154, 9.936, 12.009], [0.095, 4.448, 12.1], [-6.132, 8.318, 12.101], [-3.904, 4.233, 12.164], [-2.123, 8.523, 12.168], [-4.324, 5.954, 14.164], [-1.693, 6.803, 14.165], [-7.067, 5.145, 14.167], [1.047, 7.613, 14.167], [-0.343, 2.897, 14.254], [2.354, 4.182, 14.26], [-1.004, 9.215, 14.24], [-2.381, 4.445, 14.254], [-3.635, 8.313, 14.258], [-6.228, 7.421, 14.271], [0.211, 5.339, 14.272], [-5.692, 5.464, 16.183], [-0.327, 7.291, 16.184], [1.004, 3.54, 16.227], [-1.71, 2.586, 16.24], [-3.01, 6.378, 16.257], [-4.306, 10.17, 16.245], [1.688, 5.902, 16.213], [0.321, 1.179, 16.216], [-3.7, 4.01, 16.243], [-2.32, 8.745, 16.247], [-1.037, 4.934, 16.269], [-4.983, 7.822, 16.273], [-2.356, 4.472, 18.274], [-1.664, 6.847, 18.267], [-6.357, 7.336, 18.278], [2.346, 4.016, 18.275], [-1.002, 9.216, 18.285], [-4.354, 5.911, 18.266], [0.339, 5.422, 18.269], [0.989, 7.784, 18.272], [3.01, 6.378, 18.244], [-0.34, 3.063, 18.272], [-3.663, 8.285, 18.282], [-2.995, 10.648, 18.274], [-1.676, 2.588, 20.305], [-1.008, 4.957, 20.298], [-5.681, 5.441, 20.306], [-5.019, 7.802, 20.313], [-0.334, 7.32, 20.318], [-3.679, 4.014, 20.306], [0.999, 3.54, 20.304], [1.674, 5.902, 20.3], [-4.343, 10.165, 20.308], [0.334, 1.176, 20.307], [-3.01, 6.385, 20.294], [-2.337, 8.748, 20.314], [3.013, 6.369, 22.334], [-0.35, 3.056, 22.338], [-0.989, 9.232, 22.338], [-4.334, 5.921, 22.339], [0.318, 5.42, 22.33], [1.009, 7.793, 22.346], [-6.354, 7.327, 22.367], [2.336, 4.012, 22.338], [-3.682, 8.283, 22.342], [-3.006, 10.642, 22.34], [-2.342, 4.488, 22.327], [-1.681, 6.856, 22.345]]}, "structure_relaxed_in_r2scan": {"lattice_angstrom": [[4.013, 5.676, 0.0], [-8.027, 5.676, 0.0], [-1.342, 0.949, 40.603]], "species": ["Al", "Al", "Al", "Al", "Al", "Al", "Ni", "Ni", "Ni", "Ni", "Ni", "Ni", "Ni", "Ni", "Ni", "Ni", "Ni", "Al", "Al", "Al", "Al", "Al", "Al", "Ge", "Ge", "Ge", "Ge", "Ge", "Ge", "Ge", "Ge", "Ge", "Ge", "Ge", "Ge", "Ge", "Ge", "Ge", "Ge", "Ge", "Ge", "Ge", "Ge", "Ge", "Ge", "Ge", "Ge", "Ge", "Ge", "Ge", "Ge", "Ge", "Ge", "Ge", "Ge", "Ge", "Ge", "Ge", "Ge", "Ge", "Ge", "Ge", "Ge", "Ge", "Ge", "Ge", "Ge", "Ge", "Ge", "Ge", "Ge", "Ge", "Ge", "Ge", "Ge", "Ge", "Ge", "Ge", "Ge", "Ge", "Ge", "Ge", "Ge", "Ge", "Ge", "Ge", "Ge", "Ge", "Ge", "Ge", "Ge", "Ge", "Ge", "Ge", "Ge", "Ge", "Ge", "Ge", "Ge", "Ge", "Ge", "Al", "Al", "Al", "Al", "Al", "Al", "Ni", "Ni", "Ni", "Ni", "Ni", "Ni", "Ni", "Ni", "Ni", "Ni", "Ni", "Al", "Al", "Al", "Al", "Al", "Al", "Ni", "Al", "Ni", "Al", "Ni", "Al", "Ni", "Al", "Ni", "Al", "Ni", "Al", "Ni", "Al", "Ni", "Al", "Ni", "Al", "Ni", "Al", "Ni", "Al", "Ni", "Al", "Ni", "Al", "Ni", "Al", "Ni", "Al", "Ni", "Al", "Ni", "Al", "Ni", "Al"], "cartesian_positions_angstrom": [[-0.97, 7.822, -16.246], [2.981, 4.941, -16.251], [-2.31, 3.069, -16.218], [0.312, 4.016, -16.22], [-3.7, 6.853, -16.196], [-6.328, 5.908, -16.201], [-4.298, 4.483, -16.242], [-5.724, 8.279, -16.25], [1.002, 6.383, -16.221], [-3.009, 9.22, -16.228], [-0.322, 1.611, -16.156], [-1.676, 5.471, -16.152], [-3.796, 11.014, -14.256], [-2.214, 7.43, -14.249], [-3.646, 2.644, -14.238], [1.647, 4.445, -14.244], [-1.003, 3.546, -14.2], [-5.676, 4.183, -14.254], [-4.35, 8.588, -14.257], [1.054, 1.952, -14.169], [-3.051, 5.139, -14.162], [2.327, 6.809, -14.134], [-0.312, 5.953, -14.131], [-2.104, 2.844, -12.137], [0.106, 4.247, -12.136], [-2.112, 8.337, -12.07], [-3.907, 10.111, -12.071], [-5.888, 8.506, -11.99], [-4.138, 4.265, -11.99], [-2.012, 1.433, -10.091], [0.01, 5.659, -10.092], [-2.011, 7.033, -10.007], [0.009, 0.061, -10.008], [-5.993, 7.108, -9.971], [-4.034, 5.66, -9.968], [-2.003, 2.828, -8.05], [-0.0, 4.267, -8.049], [-2.009, 8.502, -8.031], [-4.008, 9.944, -8.031], [2.008, 2.862, -8.001], [-4.012, 4.23, -7.998], [-2.007, 7.095, -6.02], [-6.02, 7.095, -6.02], [2.007, 7.095, -6.02], [-4.013, 5.676, -6.02], [-8.027, 5.676, -6.02], [0.0, 5.676, -6.02], [-4.013, 4.257, -4.013], [-4.013, 9.932, -4.013], [0.0, 4.257, -4.013], [-2.007, 8.514, -4.013], [-6.02, 8.514, -4.013], [-2.007, 2.838, -4.013], [-2.007, 7.095, -2.007], [-6.02, 7.095, -2.007], [2.007, 7.095, -2.007], [-4.013, 5.676, -2.007], [-8.027, 5.676, -2.007], [0.0, 5.676, -2.007], [-4.013, 4.257, 0.0], [-4.013, 9.932, 0.0], [0.0, 4.257, 0.0], [-2.007, 8.514, 0.0], [-6.02, 8.514, 0.0], [-2.007, 2.838, 0.0], [-2.007, 7.095, 2.007], [-6.02, 7.095, 2.007], [2.007, 7.095, 2.007], [-4.013, 5.676, 2.007], [-8.027, 5.676, 2.007], [0.0, 5.676, 2.007], [-4.013, 4.257, 4.013], [-4.013, 9.932, 4.013], [0.0, 4.257, 4.013], [-2.007, 8.514, 4.013], [-6.02, 8.514, 4.013], [-2.007, 2.838, 4.013], [-2.007, 7.095, 6.02], [-6.02, 7.095, 6.02], [2.007, 7.095, 6.02], [-4.013, 5.676, 6.02], [-8.027, 5.676, 6.02], [0.0, 5.676, 6.02], [-4.015, 9.907, 8.002], [-2.009, 2.863, 8.0], [0.002, 4.268, 8.032], [-6.026, 8.501, 8.033], [-4.018, 4.266, 8.051], [-2.007, 8.501, 8.051], [-4.041, 11.336, 9.973], [-1.988, 1.431, 9.969], [0.003, 5.733, 10.01], [-6.03, 7.031, 10.009], [-4.009, 5.657, 10.094], [-2.017, 7.108, 10.095], [-1.884, 2.825, 11.993], [-4.147, 9.936, 11.993], [0.104, 4.427, 12.074], [-6.127, 8.33, 12.074], [-3.918, 4.244, 12.139], [-2.116, 8.518, 12.14], [-4.333, 5.952, 14.138], [-1.694, 6.808, 14.135], [-7.074, 5.132, 14.173], [1.045, 7.622, 14.166], [-0.343, 2.903, 14.258], [2.345, 4.173, 14.262], [-1.003, 9.215, 14.205], [-2.374, 4.441, 14.242], [-3.653, 8.315, 14.25], [-6.237, 7.423, 14.259], [0.208, 5.332, 14.254], [-5.698, 5.473, 16.16], [-0.33, 7.289, 16.157], [1.003, 3.541, 16.232], [-1.721, 2.602, 16.246], [-3.008, 6.377, 16.226], [-4.309, 10.156, 16.255], [1.694, 5.907, 16.2], [0.309, 1.177, 16.205], [-3.71, 4.015, 16.223], [-2.318, 8.744, 16.225], [-1.036, 4.938, 16.25], [-4.988, 7.818, 16.256], [-2.356, 4.477, 18.25], [-1.661, 6.852, 18.257], [-6.364, 7.333, 18.261], [2.342, 4.018, 18.266], [-1.01, 9.22, 18.264], [-4.359, 5.907, 18.252], [0.344, 5.423, 18.243], [0.975, 7.789, 18.27], [3.004, 6.386, 18.26], [-0.339, 3.067, 18.263], [-3.667, 8.282, 18.268], [-2.993, 10.648, 18.265], [-1.672, 2.593, 20.287], [-1.013, 4.962, 20.296], [-5.689, 5.439, 20.322], [-5.015, 7.8, 20.308], [-0.335, 7.324, 20.351], [-3.681, 4.016, 20.304], [1.001, 3.542, 20.307], [1.667, 5.907, 20.3], [-4.349, 10.165, 20.302], [0.333, 1.178, 20.304], [-3.013, 6.384, 20.257], [-2.335, 8.745, 20.312], [3.015, 6.375, 22.347], [-0.355, 3.06, 22.343], [-0.992, 9.231, 22.358], [-4.323, 5.919, 22.338], [0.318, 5.426, 22.34], [1.01, 7.801, 22.355], [-6.352, 7.322, 22.348], [2.337, 4.014, 22.342], [-3.692, 8.284, 22.365], [-3.009, 10.641, 22.345], [-2.338, 4.486, 22.344], [-1.687, 6.855, 22.351]]}}, {"contact_face": "(100)", "contact_strains_percent": [5.1, -0.9], "area_angstrom2": 68.3, "formula": "Al32Ge78Ni40", "electron_barrier_eV": 0.44, "hole_barrier_eV": 0.21, "interface_energy_J_per_m2": 1.23, "k_mesh": [6, 2, 1], "largest_force_eV_per_angstrom": 0.029, "relaxation_settled": true, "thickest_mixed_layer_angstrom": 0.0, "contact_atoms": 72, "contact_atoms_over_3.6_angstrom_from_the_semiconductors": 44, "structure_from_the_learned_potential": {"lattice_angstrom": [[0.0, 5.676, 0.0], [-12.04, 0.0, 0.0], [3.004, -0.005, 38.54]], "species": ["Ni", "Ni", "Ni", "Ni", "Ni", "Ni", "Ni", "Ni", "Al", "Al", "Al", "Al", "Al", "Al", "Al", "Al", "Ni", "Ni", "Ni", "Ni", "Ni", "Ni", "Ni", "Ni", "Ge", "Ge", "Ge", "Ge", "Ge", "Ge", "Ge", "Ge", "Ge", "Ge", "Ge", "Ge", "Ge", "Ge", "Ge", "Ge", "Ge", "Ge", "Ge", "Ge", "Ge", "Ge", "Ge", "Ge", "Ge", "Ge", "Ge", "Ge", "Ge", "Ge", "Ge", "Ge", "Ge", "Ge", "Ge", "Ge", "Ge", "Ge", "Ge", "Ge", "Ge", "Ge", "Ge", "Ge", "Ge", "Ge", "Ge", "Ge", "Ge", "Ge", "Ge", "Ge", "Ge", "Ge", "Ge", "Ge", "Ge", "Ge", "Ge", "Ge", "Ge", "Ge", "Ge", "Ge", "Ge", "Ge", "Ge", "Ge", "Ge", "Ge", "Ge", "Ge", "Ge", "Ge", "Ge", "Ge", "Ge", "Ge", "Ni", "Ni", "Ni", "Ni", "Ni", "Ni", "Ni", "Ni", "Al", "Al", "Al", "Al", "Al", "Al", "Al", "Al", "Ni", "Ni", "Ni", "Ni", "Ni", "Ni", "Ni", "Ni", "Al", "Al", "Al", "Al", "Al", "Al", "Al", "Al", "Ni", "Ni", "Ni", "Ni", "Ni", "Ni", "Ni", "Ni", "Al", "Al", "Al", "Al", "Al", "Al", "Al", "Al"], "cartesian_positions_angstrom": [[-10.543, 0.714, -16.49], [-1.497, 0.715, -16.491], [-4.523, 0.702, -16.49], [-7.516, 0.702, -16.489], [-1.487, 3.545, -16.479], [-10.552, 3.545, -16.48], [-7.507, 3.548, -16.478], [-4.533, 3.548, -16.478], [-2.978, 2.137, -15.123], [-9.061, 2.136, -15.123], [-8.999, 4.956, -15.122], [-3.041, 4.957, -15.123], [-12.038, 4.985, -15.12], [-6.018, 2.109, -15.117], [-12.038, 2.121, -14.971], [-6.018, 4.972, -14.968], [-10.462, 0.633, -13.7], [-7.597, 0.784, -13.701], [-4.439, 0.786, -13.699], [-1.576, 0.632, -13.703], [-4.508, 3.462, -13.671], [-10.533, 3.63, -13.673], [-7.529, 3.46, -13.672], [-1.505, 3.631, -13.675], [-6.018, 2.141, -12.369], [-12.039, 4.953, -12.368], [-9.247, 2.17, -12.332], [-2.784, 2.169, -12.332], [-3.223, 4.926, -12.332], [-8.81, 4.923, -12.331], [-6.018, 1.218, -10.101], [-12.038, 0.201, -10.1], [-9.933, 1.532, -9.998], [-2.101, 1.53, -9.996], [-8.122, 5.566, -9.996], [-3.914, 5.566, -9.997], [-6.019, 2.734, -8.098], [-12.039, 4.36, -8.097], [-10.053, 2.904, -7.994], [-1.985, 2.904, -7.993], [-4.035, 4.192, -7.995], [-8.003, 4.192, -7.995], [-2.007, 1.419, -6.02], [-10.033, 1.419, -6.02], [-6.02, 1.419, -6.02], [0.0, 0.0, -6.02], [-8.027, 0.0, -6.02], [-4.013, 0.0, -6.02], [0.0, 4.257, -4.013], [-8.027, 4.257, -4.013], [-4.013, 4.257, -4.013], [-10.033, 2.838, -4.013], [-6.02, 2.838, -4.013], [-2.007, 2.838, -4.013], [-10.033, 1.419, -2.007], [-6.02, 1.419, -2.007], [-2.007, 1.419, -2.007], [-8.027, 0.0, -2.007], [-4.013, 0.0, -2.007], [0.0, 0.0, -2.007], [-8.027, 4.257, 0.0], [-4.013, 4.257, 0.0], [0.0, 4.257, 0.0], [-6.02, 2.838, 0.0], [-2.007, 2.838, 0.0], [-10.033, 2.838, 0.0], [-6.02, 1.419, 2.007], [-2.007, 1.419, 2.007], [-10.033, 1.419, 2.007], [-4.013, 0.0, 2.007], [0.0, 0.0, 2.007], [-8.027, 0.0, 2.007], [-4.013, 4.257, 4.013], [0.0, 4.257, 4.013], [-8.027, 4.257, 4.013], [-2.007, 2.838, 4.013], [-10.033, 2.838, 4.013], [-6.02, 2.838, 4.013], [-2.007, 1.419, 6.02], [-10.033, 1.419, 6.02], [-6.02, 1.419, 6.02], [0.0, 0.0, 6.02], [-8.027, 0.0, 6.02], [-4.013, 0.0, 6.02], [-8.008, 4.19, 7.994], [-4.038, 4.19, 7.994], [-10.058, 2.902, 7.993], [-1.988, 2.903, 7.994], [-0.001, 4.358, 8.096], [-6.022, 2.733, 8.098], [-8.127, 5.564, 9.996], [-3.917, 5.562, 9.996], [-2.104, 1.525, 9.994], [-9.938, 1.529, 9.996], [0.0, 0.2, 10.098], [-6.021, 1.211, 10.096], [-8.816, 4.917, 12.328], [-2.794, 2.172, 12.328], [-3.228, 4.917, 12.33], [-9.252, 2.173, 12.331], [-0.002, 4.952, 12.364], [-6.023, 2.136, 12.364], [-7.528, 3.457, 13.668], [-1.504, 3.627, 13.67], [-4.522, 3.458, 13.67], [-10.545, 3.628, 13.671], [-4.443, 0.783, 13.694], [-1.588, 0.63, 13.696], [-10.461, 0.628, 13.697], [-7.606, 0.781, 13.696], [-6.024, 4.97, 14.965], [-0.004, 2.116, 14.966], [-6.025, 2.103, 15.115], [-3.046, 4.952, 15.118], [-2.984, 2.134, 15.119], [-0.005, 4.983, 15.117], [-9.004, 4.952, 15.119], [-9.066, 2.134, 15.12], [-4.538, 3.544, 16.475], [-7.512, 3.544, 16.475], [-10.558, 3.541, 16.476], [-1.494, 3.541, 16.476], [-1.503, 0.711, 16.486], [-10.549, 0.711, 16.487], [-4.529, 0.698, 16.486], [-7.522, 0.698, 16.486], [-6.025, 4.96, 17.865], [-3.013, 4.959, 17.878], [-0.005, 4.963, 17.884], [-9.036, 4.959, 17.877], [-6.024, 2.122, 17.884], [-3.017, 2.126, 17.877], [-0.006, 2.125, 17.865], [-9.033, 2.126, 17.878], [-4.52, 3.544, 19.268], [-1.511, 3.542, 19.268], [-10.54, 3.539, 19.268], [-7.53, 3.541, 19.268], [-4.52, 0.699, 19.269], [-1.511, 0.704, 19.268], [-10.541, 0.708, 19.268], [-7.53, 0.704, 19.268], [-6.026, 4.958, 20.658], [-3.014, 4.96, 20.672], [-0.004, 4.958, 20.659], [-9.036, 4.962, 20.652], [-6.022, 2.124, 20.66], [-3.016, 2.121, 20.653], [-0.007, 2.125, 20.658], [-9.034, 2.123, 20.671]]}, "structure_relaxed_in_r2scan": {"lattice_angstrom": [[0.0, 5.676, 0.0], [-12.04, 0.0, 0.0], [3.005, -0.007, 38.481]], "species": ["Ni", "Ni", "Ni", "Ni", "Ni", "Ni", "Ni", "Ni", "Al", "Al", "Al", "Al", "Al", "Al", "Al", "Al", "Ni", "Ni", "Ni", "Ni", "Ni", "Ni", "Ni", "Ni", "Ge", "Ge", "Ge", "Ge", "Ge", "Ge", "Ge", "Ge", "Ge", "Ge", "Ge", "Ge", "Ge", "Ge", "Ge", "Ge", "Ge", "Ge", "Ge", "Ge", "Ge", "Ge", "Ge", "Ge", "Ge", "Ge", "Ge", "Ge", "Ge", "Ge", "Ge", "Ge", "Ge", "Ge", "Ge", "Ge", "Ge", "Ge", "Ge", "Ge", "Ge", "Ge", "Ge", "Ge", "Ge", "Ge", "Ge", "Ge", "Ge", "Ge", "Ge", "Ge", "Ge", "Ge", "Ge", "Ge", "Ge", "Ge", "Ge", "Ge", "Ge", "Ge", "Ge", "Ge", "Ge", "Ge", "Ge", "Ge", "Ge", "Ge", "Ge", "Ge", "Ge", "Ge", "Ge", "Ge", "Ge", "Ge", "Ni", "Ni", "Ni", "Ni", "Ni", "Ni", "Ni", "Ni", "Al", "Al", "Al", "Al", "Al", "Al", "Al", "Al", "Ni", "Ni", "Ni", "Ni", "Ni", "Ni", "Ni", "Ni", "Al", "Al", "Al", "Al", "Al", "Al", "Al", "Al", "Ni", "Ni", "Ni", "Ni", "Ni", "Ni", "Ni", "Ni", "Al", "Al", "Al", "Al", "Al", "Al", "Al", "Al"], "cartesian_positions_angstrom": [[-10.531, 0.714, -16.435], [-1.508, 0.718, -16.437], [-4.511, 0.71, -16.435], [-7.528, 0.707, -16.437], [-1.469, 3.554, -16.426], [-10.57, 3.556, -16.422], [-7.489, 3.547, -16.425], [-4.55, 3.544, -16.422], [-2.963, 2.148, -15.094], [-9.074, 2.148, -15.096], [-8.984, 4.952, -15.094], [-3.054, 4.952, -15.096], [-12.04, 5.002, -15.079], [-6.019, 2.099, -15.079], [-12.039, 2.126, -14.918], [-6.018, 4.974, -14.917], [-10.421, 0.616, -13.68], [-7.634, 0.81, -13.679], [-4.401, 0.81, -13.679], [-1.615, 0.615, -13.68], [-4.487, 3.427, -13.649], [-10.508, 3.674, -13.649], [-7.549, 3.427, -13.649], [-1.528, 3.673, -13.65], [-6.016, 2.112, -12.39], [-12.036, 4.99, -12.39], [-9.262, 2.186, -12.314], [-2.774, 2.185, -12.314], [-3.24, 4.916, -12.314], [-8.796, 4.916, -12.314], [-6.02, 1.23, -10.097], [-12.04, 0.194, -10.096], [-9.937, 1.521, -9.987], [-2.104, 1.521, -9.988], [-8.124, 5.579, -9.987], [-3.917, 5.579, -9.987], [-6.02, 2.734, -8.087], [-12.04, 4.363, -8.088], [-10.057, 2.905, -7.994], [-1.984, 2.905, -7.994], [-4.037, 4.192, -7.996], [-8.003, 4.193, -7.996], [-2.007, 1.419, -6.02], [-10.033, 1.419, -6.02], [-6.02, 1.419, -6.02], [0.0, 0.0, -6.02], [-8.027, 0.0, -6.02], [-4.013, 0.0, -6.02], [0.0, 4.257, -4.013], [-8.027, 4.257, -4.013], [-4.013, 4.257, -4.013], [-10.033, 2.838, -4.013], [-6.02, 2.838, -4.013], [-2.007, 2.838, -4.013], [-10.033, 1.419, -2.007], [-6.02, 1.419, -2.007], [-2.007, 1.419, -2.007], [-8.027, 0.0, -2.007], [-4.013, 0.0, -2.007], [0.0, 0.0, -2.007], [-8.027, 4.257, 0.0], [-4.013, 4.257, 0.0], [0.0, 4.257, 0.0], [-6.02, 2.838, 0.0], [-2.007, 2.838, 0.0], [-10.033, 2.838, 0.0], [-6.02, 1.419, 2.007], [-2.007, 1.419, 2.007], [-10.033, 1.419, 2.007], [-4.013, 0.0, 2.007], [0.0, 0.0, 2.007], [-8.027, 0.0, 2.007], [-4.013, 4.257, 4.013], [0.0, 4.257, 4.013], [-8.027, 4.257, 4.013], [-2.007, 2.838, 4.013], [-10.033, 2.838, 4.013], [-6.02, 2.838, 4.013], [-2.007, 1.419, 6.02], [-10.033, 1.419, 6.02], [-6.02, 1.419, 6.02], [0.0, 0.0, 6.02], [-8.027, 0.0, 6.02], [-4.013, 0.0, 6.02], [-8.003, 4.191, 7.997], [-4.037, 4.191, 7.997], [-10.056, 2.902, 7.997], [-1.984, 2.902, 7.997], [0.0, 4.36, 8.089], [-6.02, 2.732, 8.089], [-8.122, 5.574, 9.991], [-3.915, 5.574, 9.992], [-2.101, 1.516, 9.99], [-9.935, 1.517, 9.992], [0.001, 0.188, 10.1], [-6.019, 1.227, 10.1], [-8.798, 4.909, 12.32], [-2.777, 2.181, 12.319], [-3.246, 4.91, 12.32], [-9.266, 2.18, 12.32], [-0.004, 4.987, 12.397], [-6.024, 2.105, 12.396], [-7.553, 3.42, 13.656], [-1.532, 3.669, 13.656], [-4.493, 3.422, 13.657], [-10.514, 3.668, 13.657], [-4.405, 0.804, 13.686], [-1.621, 0.611, 13.687], [-10.425, 0.61, 13.687], [-7.641, 0.804, 13.686], [-6.022, 4.968, 14.925], [-0.002, 2.12, 14.925], [-6.021, 2.092, 15.088], [-3.057, 4.946, 15.103], [-2.968, 2.143, 15.105], [-0.002, 4.997, 15.088], [-8.987, 4.946, 15.105], [-9.078, 2.143, 15.103], [-4.553, 3.541, 16.436], [-7.489, 3.538, 16.432], [-10.573, 3.547, 16.436], [-1.47, 3.55, 16.432], [-1.511, 0.709, 16.445], [-10.532, 0.712, 16.447], [-4.512, 0.7, 16.447], [-7.53, 0.704, 16.445], [-6.025, 4.964, 17.843], [-3.014, 4.956, 17.859], [-0.002, 4.968, 17.866], [-9.031, 4.956, 17.856], [-6.021, 2.12, 17.866], [-3.012, 2.132, 17.856], [-0.005, 2.124, 17.843], [-9.033, 2.131, 17.859], [-4.517, 3.546, 19.248], [-1.509, 3.544, 19.248], [-10.537, 3.542, 19.248], [-7.528, 3.544, 19.248], [-4.518, 0.704, 19.248], [-1.508, 0.706, 19.247], [-10.538, 0.708, 19.248], [-7.527, 0.706, 19.248], [-6.022, 4.956, 20.635], [-3.011, 4.964, 20.652], [-0.004, 4.956, 20.637], [-9.034, 4.967, 20.628], [-6.024, 2.131, 20.638], [-3.014, 2.12, 20.628], [-0.003, 2.131, 20.634], [-9.03, 2.123, 20.651]]}}, {"contact_face": "(100)", "contact_strains_percent": [-0.9, -6.6], "area_angstrom2": 45.6, "formula": "Al24Ge52Ni30", "electron_barrier_eV": 0.47, "hole_barrier_eV": 0.18, "interface_energy_J_per_m2": 1.29, "k_mesh": [6, 4, 1], "largest_force_eV_per_angstrom": 0.024, "relaxation_settled": true, "thickest_mixed_layer_angstrom": 0.0, "contact_atoms": 54, "contact_atoms_over_3.6_angstrom_from_the_semiconductors": 34, "structure_from_the_learned_potential": {"lattice_angstrom": [[0.0, 5.676, 0.0], [-8.027, 0.0, 0.0], [-2.685, -0.004, 39.615]], "species": ["Ni", "Ni", "Ni", "Ni", "Ni", "Ni", "Al", "Al", "Al", "Al", "Al", "Al", "Ni", "Ni", "Ni", "Ni", "Ni", "Ni", "Ge", "Ge", "Ge", "Ge", "Ge", "Ge", "Ge", "Ge", "Ge", "Ge", "Ge", "Ge", "Ge", "Ge", "Ge", "Ge", "Ge", "Ge", "Ge", "Ge", "Ge", "Ge", "Ge", "Ge", "Ge", "Ge", "Ge", "Ge", "Ge", "Ge", "Ge", "Ge", "Ge", "Ge", "Ge", "Ge", "Ge", "Ge", "Ge", "Ge", "Ge", "Ge", "Ge", "Ge", "Ge", "Ge", "Ge", "Ge", "Ge", "Ge", "Ge", "Ge", "Ni", "Ni", "Ni", "Ni", "Ni", "Ni", "Al", "Al", "Al", "Al", "Al", "Al", "Ni", "Ni", "Ni", "Ni", "Ni", "Ni", "Al", "Al", "Al", "Al", "Al", "Al", "Ni", "Ni", "Ni", "Ni", "Ni", "Ni", "Al", "Al", "Al", "Al", "Al", "Al"], "cartesian_positions_angstrom": [[-4.34, 3.557, -16.792], [-7.018, 0.71, -16.789], [-1.669, 3.539, -16.792], [-7.018, 3.548, -16.786], [-1.67, 0.72, -16.787], [-4.34, 0.7, -16.784], [-0.33, 4.967, -15.326], [-5.679, 2.131, -15.325], [-3.011, 4.962, -15.295], [-2.999, 2.134, -15.295], [-5.672, 4.965, -15.248], [-0.337, 2.132, -15.249], [-7.018, 0.709, -13.841], [-7.018, 3.548, -13.805], [-4.336, 0.744, -13.762], [-1.673, 0.675, -13.762], [-1.66, 3.581, -13.736], [-4.348, 3.514, -13.733], [-5.802, 2.141, -12.392], [-0.208, 4.953, -12.39], [-2.828, 2.146, -12.311], [-3.176, 4.951, -12.31], [-5.962, 1.342, -10.078], [-0.055, 0.084, -10.077], [-2.09, 1.516, -9.974], [-3.928, 5.583, -9.977], [-6.028, 2.806, -8.073], [-8.016, 4.292, -8.076], [-1.993, 2.891, -7.98], [-4.024, 4.207, -7.982], [-6.02, 1.419, -6.02], [-2.007, 1.419, -6.02], [-4.013, 0.0, -6.02], [0.0, 0.0, -6.02], [-4.013, 4.257, -4.013], [0.0, 4.257, -4.013], [-2.007, 2.838, -4.013], [-6.02, 2.838, -4.013], [-2.007, 1.419, -2.007], [-6.02, 1.419, -2.007], [0.0, 0.0, -2.007], [-4.013, 0.0, -2.007], [0.0, 4.257, 0.0], [-4.013, 4.257, 0.0], [-6.02, 2.838, 0.0], [-2.007, 2.838, 0.0], [-6.02, 1.419, 2.007], [-2.007, 1.419, 2.007], [-4.013, 0.0, 2.007], [0.0, 0.0, 2.007], [-4.013, 4.257, 4.013], [0.0, 4.257, 4.013], [-2.007, 2.838, 4.013], [-6.02, 2.838, 4.013], [-2.007, 1.419, 6.02], [-6.02, 1.419, 6.02], [0.0, 0.0, 6.02], [-4.013, 0.0, 6.02], [-4.028, 4.206, 7.982], [-1.997, 2.89, 7.981], [-8.019, 4.29, 8.075], [-6.031, 2.804, 8.074], [-3.933, 5.58, 9.977], [-2.093, 1.51, 9.973], [-0.058, 0.08, 10.078], [-5.966, 1.337, 10.076], [-2.84, 2.146, 12.308], [-3.185, 4.948, 12.311], [-0.216, 4.951, 12.39], [-5.813, 2.14, 12.39], [-4.358, 3.511, 13.735], [-1.671, 3.58, 13.733], [-4.345, 0.744, 13.759], [-1.684, 0.674, 13.76], [-7.029, 3.546, 13.806], [-7.027, 0.707, 13.841], [-5.681, 4.963, 15.248], [-0.347, 2.13, 15.248], [-3.021, 4.961, 15.295], [-3.008, 2.132, 15.296], [-5.688, 2.128, 15.326], [-0.341, 4.965, 15.325], [-4.349, 0.697, 16.786], [-1.679, 0.717, 16.785], [-7.028, 3.546, 16.785], [-4.35, 3.554, 16.792], [-1.679, 3.537, 16.791], [-7.028, 0.707, 16.789], [-0.338, 2.127, 18.299], [-5.688, 2.127, 18.298], [-3.015, 2.126, 18.304], [-0.341, 4.965, 18.299], [-5.69, 4.964, 18.298], [-3.012, 4.966, 18.304], [-7.028, 0.707, 19.802], [-4.352, 0.707, 19.808], [-1.676, 0.707, 19.813], [-7.028, 3.544, 19.806], [-4.352, 3.544, 19.808], [-1.676, 3.544, 19.81], [-0.336, 2.125, 21.317], [-5.692, 2.125, 21.312], [-3.014, 2.126, 21.318], [-0.338, 4.964, 21.317], [-5.689, 4.965, 21.312], [-3.016, 4.964, 21.317]]}, "structure_relaxed_in_r2scan": {"lattice_angstrom": [[0.0, 5.676, 0.0], [-8.027, 0.0, 0.0], [-2.678, -0.002, 39.637]], "species": ["Ni", "Ni", "Ni", "Ni", "Ni", "Ni", "Al", "Al", "Al", "Al", "Al", "Al", "Ni", "Ni", "Ni", "Ni", "Ni", "Ni", "Ge", "Ge", "Ge", "Ge", "Ge", "Ge", "Ge", "Ge", "Ge", "Ge", "Ge", "Ge", "Ge", "Ge", "Ge", "Ge", "Ge", "Ge", "Ge", "Ge", "Ge", "Ge", "Ge", "Ge", "Ge", "Ge", "Ge", "Ge", "Ge", "Ge", "Ge", "Ge", "Ge", "Ge", "Ge", "Ge", "Ge", "Ge", "Ge", "Ge", "Ge", "Ge", "Ge", "Ge", "Ge", "Ge", "Ge", "Ge", "Ge", "Ge", "Ge", "Ge", "Ni", "Ni", "Ni", "Ni", "Ni", "Ni", "Al", "Al", "Al", "Al", "Al", "Al", "Ni", "Ni", "Ni", "Ni", "Ni", "Ni", "Al", "Al", "Al", "Al", "Al", "Al", "Ni", "Ni", "Ni", "Ni", "Ni", "Ni", "Al", "Al", "Al", "Al", "Al", "Al"], "cartesian_positions_angstrom": [[-4.345, 3.552, -16.79], [-7.021, 0.705, -16.772], [-1.668, 3.538, -16.794], [-7.022, 3.55, -16.757], [-1.673, 0.718, -16.796], [-4.342, 0.703, -16.789], [-0.341, 4.968, -15.317], [-5.675, 2.126, -15.317], [-3.009, 4.963, -15.293], [-3.002, 2.13, -15.29], [-5.669, 4.963, -15.242], [-0.348, 2.13, -15.245], [-7.022, 0.712, -13.812], [-7.022, 3.542, -13.781], [-4.33, 0.752, -13.748], [-1.683, 0.662, -13.742], [-1.67, 3.597, -13.728], [-4.343, 3.5, -13.734], [-5.764, 2.154, -12.378], [-0.24, 4.937, -12.375], [-2.838, 2.153, -12.294], [-3.172, 4.941, -12.295], [-5.956, 1.343, -10.063], [-0.056, 0.079, -10.063], [-2.092, 1.508, -9.966], [-3.919, 5.589, -9.969], [-6.026, 2.807, -8.063], [-8.014, 4.291, -8.065], [-1.991, 2.892, -7.981], [-4.023, 4.206, -7.983], [-6.02, 1.419, -6.02], [-2.007, 1.419, -6.02], [-4.013, 0.0, -6.02], [0.0, 0.0, -6.02], [-4.013, 4.257, -4.013], [0.0, 4.257, -4.013], [-2.007, 2.838, -4.013], [-6.02, 2.838, -4.013], [-2.007, 1.419, -2.007], [-6.02, 1.419, -2.007], [0.0, 0.0, -2.007], [-4.013, 0.0, -2.007], [0.0, 4.257, 0.0], [-4.013, 4.257, 0.0], [-6.02, 2.838, 0.0], [-2.007, 2.838, 0.0], [-6.02, 1.419, 2.007], [-2.007, 1.419, 2.007], [-4.013, 0.0, 2.007], [0.0, 0.0, 2.007], [-4.013, 4.257, 4.013], [0.0, 4.257, 4.013], [-2.007, 2.838, 4.013], [-6.02, 2.838, 4.013], [-2.007, 1.419, 6.02], [-6.02, 1.419, 6.02], [0.0, 0.0, 6.02], [-4.013, 0.0, 6.02], [-4.029, 4.204, 7.981], [-1.997, 2.89, 7.982], [-8.021, 4.289, 8.063], [-6.033, 2.805, 8.063], [-3.929, 5.587, 9.966], [-2.101, 1.506, 9.966], [-0.064, 0.077, 10.062], [-5.965, 1.341, 10.06], [-2.846, 2.152, 12.292], [-3.181, 4.938, 12.292], [-0.256, 4.938, 12.375], [-5.781, 2.155, 12.373], [-4.35, 3.495, 13.725], [-1.676, 3.592, 13.732], [-4.337, 0.755, 13.738], [-1.69, 0.664, 13.745], [-7.025, 3.55, 13.778], [-7.026, 0.704, 13.808], [-5.672, 4.962, 15.241], [-0.352, 2.129, 15.238], [-3.018, 4.962, 15.287], [-3.011, 2.129, 15.289], [-5.679, 2.124, 15.313], [-0.346, 4.966, 15.314], [-4.348, 0.698, 16.791], [-1.678, 0.713, 16.785], [-7.026, 3.542, 16.752], [-4.352, 3.554, 16.789], [-1.675, 3.54, 16.785], [-7.026, 0.711, 16.768], [-0.335, 2.128, 18.291], [-5.688, 2.129, 18.294], [-3.013, 2.126, 18.301], [-0.335, 4.962, 18.292], [-5.692, 4.961, 18.294], [-3.011, 4.964, 18.3], [-7.028, 0.711, 19.809], [-4.35, 0.707, 19.815], [-1.672, 0.703, 19.822], [-7.028, 3.541, 19.82], [-4.35, 3.545, 19.816], [-1.672, 3.549, 19.811], [-0.338, 2.128, 21.34], [-5.689, 2.126, 21.331], [-3.007, 2.129, 21.337], [-0.338, 4.962, 21.34], [-5.687, 4.964, 21.33], [-3.011, 4.961, 21.338]]}}], "notes_on_the_results": {"notes": ["the search could add or remove atoms at the chemical potentials given, as if from a reservoir, and the interface energy includes what that gained; had the two crystals been their only source, with pure elements left over, the same cells would give 1.66 J/m², or less if those elements reacted in turn"]}, "run_times": ["structure search with the learned potential PET-MAD, 4 runs (106 to 160 atoms): 456 to 921 s each on 16 vCPUs (AMD EPYC).", "r²SCAN relaxation in our DFT code, 4 runs (106 to 160 atoms): 66 to 199 s each on 16 vCPUs (AMD EPYC).", "r²SCAN single point in our DFT code (106 atoms): 537 s on 16 vCPUs (AMD EPYC).", "r²SCAN single point in our DFT code, 3 runs (106 to 160 atoms): 228 to 337 s each on 16 vCPUs (AMD EPYC, Intel Xeon)."]}